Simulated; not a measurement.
{"formula": "Pb6B10O21", "space_group": "P-1", "property": "point defect", "of": {"defect": "Ge on B's site", "site_is_one_of": [["B", "2i", 0.1674, 0.5344, 0.2979], ["B", "2i", 0.2179, 0.869, 0.9451], ["B", "2i", 0.2768, 0.8255, 0.2415], ["B", "2i", 0.4444, 0.5672, 0.796], ["B", "2i", 0.4727, 0.3291, 0.4272]]}, "method": {"name": "HSE06 supercell at one k-point, with the atoms held where r²SCAN left them after a search in PBEsol, and corrected for its size", "program": "VASP 6.6.1, with our DFT code for the band gap and the permittivities, and pydefect 0.10.1 for the correction"}, "notes": ["Only the nearest neighbours are listed, so longer bonds may be left out.", "The remaining notes are on the crystal's structure and ground state.", "The gap in r²SCAN is typically 20 to 30% too narrow, by our tests.", "With spin–orbit coupling a gap in r²SCAN is usually too narrow, so it needn't be nearer the real one than the gap without."], "caution": "Some of these results are doubtful; see the notes after them.", "values": {"host_band_gap_eV": 4.36, "stable_charges": [1, -1, -2, -3], "transition_levels": [{"charges": "+1/-1", "above_valence_band_eV": 2.49, "below_conduction_band_eV": 1.87}, {"charges": "-1/-2", "above_valence_band_eV": 4.22, "below_conduction_band_eV": 0.14}, {"charges": "-2/-3", "above_valence_band_eV": 4.28, "below_conduction_band_eV": 0.08}]}, "structure": {"cell": {"a": 6.848, "b": 7.007, "c": 11.185, "alpha": 82.92, "beta": 78.3, "gamma": 61.16}, "sites": [["Pb", "2i", 0.0344, 0.7608, 0.5898], ["Pb", "2i", 0.241, 0.2638, 0.064], ["Pb", "2i", 0.3438, 0.1433, 0.6986], ["B", "2i", 0.1674, 0.5344, 0.2979], ["B", "2i", 0.2179, 0.869, 0.9451], ["B", "2i", 0.2768, 0.8255, 0.2415], ["B", "2i", 0.4444, 0.5672, 0.796], ["B", "2i", 0.4727, 0.3291, 0.4272], ["O", "1a", 0, 0, 0], ["O", "2i", 0.0312, 0.4816, 0.7112], ["O", "2i", 0.1135, 0.7674, 0.2938], ["O", "2i", 0.2328, 0.0375, 0.2379], ["O", "2i", 0.2455, 0.4286, 0.4179], ["O", "2i", 0.2604, 0.6828, 0.8919], ["O", "2i", 0.3519, 0.4227, 0.2002], ["O", "2i", 0.3717, 0.6641, 0.6739], ["O", "2i", 0.3737, 0.9359, 0.9455], ["O", "2i", 0.4475, 0.7778, 0.471], ["O", "2i", 0.4989, 0.6697, 0.2001]], "relaxed_in": "r²SCAN", "starting_structure": "a measured one from the Crystallography Open Database"}, "ground_state": {"method": "r²SCAN", "program": "our DFT code", "energy_above_hull_meV_per_atom": 1, "magnetic_order": "none"}, "notes_on_the_results": {"notes": ["Charges from +1 to −3 were calculated, in a supercell of 111 atoms whose images lie 11.9 Å apart. There, at one mean-value k-point, away from Γ, VASP relaxed 23 defect structures with PBEsol, and then, with r²SCAN, the best at each charge that the defect held. A relaxation stops, often at its first step in the second functional, once it is predicted to gain under 4 meV more in the first or 8 meV in the second, and that gain is counted. One that runs out of steps may have up to 50 meV left. The size correction (after Kumagai and Oba) uses a static permittivity taken as 10.6 to 19.3 by axis. In our DFT code's perturbation theory with r²SCAN a polar vibration is too near zero in frequency to fix the permittivity, and that vibration is taken as real and very soft. Of the five sites that B has, only three were calculated.", "VASP then ran HSE06 on five of the defect's structures and on the perfect cell, with the atoms held. Those are the states that were stable in r²SCAN or might become so, and the hybrid hasn't tested any other charge. The valence-band top is the perfect cell's highest level, moved by r²SCAN's step from its k-point to the true top, and the gap of 4.4 eV is HSE06's by our DFT code. These values leave out spin–orbit coupling, which narrows the ground state's gap by 0.22 eV.", "As the Fermi level rises through the gap, the defect's charge goes from +1 to −1, then −2, then −3. (+1/−1) lies 2.49 eV above the valence-band top and 1.87 eV below the conduction-band bottom. It takes more than one electron at once (negative U), and there the charge 0 lies 1.00 eV higher. (−1/−2) lies 4.22 eV above the valence-band top and 0.14 eV below the conduction-band bottom. (−2/−3) lies 4.28 eV above the valence-band top and 0.08 eV below the conduction-band bottom.", "Counting from the valence-band top, the study from r²SCAN's energies, in the same gap, has (+1/−1) at 2.37 eV; (−1/−2) at 4.12 eV; (−2/−3) at 4.33 eV.", "At a charge of +1, it has 4 O at 1.74 to 1.77 Å, where B had 4 O at 1.44 to 1.51 Å. At a charge of −1, it has 3 O at 1.83 to 1.89 Å, where B had 4 O at 1.44 to 1.51 Å (of which 1 O is now 3.21 Å away), and lies 0.5 Å off the site, and one O atom has moved 2.6 Å away from the defect's site. At a charge of −2, with one unpaired electron and 50% of the atoms' spin on one Pb, it has 3 O at 1.87 to 1.93 Å, where B had 4 O at 1.44 to 1.51 Å (of which 1 O is now 3.16 Å away), and lies 0.5 Å off the site, and one O atom has moved 2.6 Å away from the defect's site. At a charge of −3, it has 3 O at 1.85 to 1.90 Å, where B had 4 O at 1.44 to 1.51 Å (of which 1 O is now 2.92 Å away), and lies 0.6 Å off the site, and one O atom has moved 2.0 Å away from the defect's site.", "It didn't settle on every site, so a lower one may have been missed. That near the conduction-band bottom, and at so high a charge, (−1/−2) and (−2/−3) may not lie in the gap at all, given the error of the correction for the cell's size.", "The charge −2 is stable by only 0.03 eV, which is within this method's error, so it may not be stable at all. In the study in r²SCAN, the last electron at a charge of −2 and −3 is bound hardly more deeply, if at all, than one that traps itself in the perfect crystal, which gains 0.71 eV with its self-interaction avoided. So it may belong or pass to the host, and those charges may not be stable. In such a compound of Pb, HSE06's gap may be too wide as well as too narrow, and the levels' depths err with it."], "on_the_method": {"known_error": "Twenty donors' levels were 0.13 eV from measured ones on average, but the eight deeper than 0.1 eV were 0.3 off and the worst 1.2."}}, "run_times": {"this_property": ["Our DFT code, r²SCAN single point (37 atoms, 24 k-points): 6 s on 16 vCPUs (AMD EPYC).", "Our DFT code, HSE06 single point with band energies (37 atoms, 18 k-points, bands at 3 k-points): 3.5 min on 16 vCPUs (AMD EPYC).", "Our DFT code, r²SCAN single point with band energies (37 atoms, 48 k-points, bands at 4 k-points): 16 s on 16 vCPUs (AMD EPYC).", "Our DFT code, r²SCAN DFPT Γ-point phonons, permittivity and Born charges with their ground state (37 atoms, 24 k-points, further k-points of its own for the field's response): 2.1 min on 16 vCPUs (Intel Xeon).", "pydefect, finite-size charge corrections, 29 runs: 2 to 4 s each on 4 vCPUs (AMD EPYC), summing to 76 s.", "Its runs, timed or not, include those on the perfect crystal, and the semilocal search for the defect's structures."]}}